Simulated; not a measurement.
{"series": "Capture at the (+1/0) level of defects on a site of O in quartz-type GeO₂", "what_changes": "the atom that is put in", "about": "These values are gathered from the members' own records, and the series may have further members that aren't given here. A pair of members is compared in the methods that have both. The methods disagree on it if two put it in opposite orders, each by more than any stated margin, and it's otherwise too close to tell if one is within that margin. Signs are counted likewise. A percentage is null where the mean size is within the margin. Agreement between methods doesn't show that they're right.", "quantities": [{"quantity": "the level above the valence band, in eV", "methods_and_checks": ["DFT, in supercells of 120 to 224 sites, with the screened hybrid HSE06, r²SCAN with 1/ε∞ of exact exchange (DD-r²SCAN), the middle-range hybrid HISS and plain r²SCAN. Each has its own band edges and its own curves, along the line between the two charges' minima. A small v is a vacancy. HSE06's levels passed their lab check, missing 55 measured ones, mostly in Si, Ge and GaN, by 0.13 eV on average (10% of the gap), while HISS's and r²SCAN's failed it. HSE06's differences within a host missed by 0.14 eV, nearly their own mean size, its only three in oxides were about 0.4 eV too shallow, and no gate oxide or silicon nitride was checked."], "members": [{"member": "N_O", "note": "Its own record has further notes. The search for starts, in HSE06 or r²SCAN, met a state well under its own lowest N_O(+1), at this charge or another, in which the host had rearranged further or another defect had formed. That state wasn't taken as a start.", "HSE06": 1.44, "DD-r²SCAN": 2.71, "HISS": 2.13, "r²SCAN": 0.59}, {"member": "F_O", "note": "0 is never the stable charge. Its own record has further notes.", "HSE06": 4.72, "DD-r²SCAN": 5.98, "HISS": 5.55, "r²SCAN": 3.69}, {"member": "S_O", "note": "Its own record has further notes. The search for starts, in HSE06 or r²SCAN, met a state well under its own lowest S_O(+1), at this charge or another, in which the host had rearranged further or another defect had formed. That state wasn't taken as a start.", "HSE06": 1.57, "DD-r²SCAN": 2.74, "HISS": 2.21, "r²SCAN": 0.8}], "agreement": {"margin": 0.03, "all methods": {"on_each_member's_sign": {"agree": 3, "disagree": 0}, "on_each_pair's_order": {"agree": 2, "disagree": 0, "too_close_to_tell": 1}}, "DD-r²SCAN against HSE06": {"on_each_member's_sign": {"agree": 3, "disagree": 0}, "on_each_pair's_order": {"agree": 2, "disagree": 0, "too_close_to_tell": 1}, "mean_difference": 1.23, "mean_absolute_difference_as_percent_of_the_mean_size": 47.9, "mean_absolute_difference_in_changes_between_members_as_percent_of_their_mean_size": 3.0}, "HISS against HSE06": {"on_each_member's_sign": {"agree": 3, "disagree": 0}, "on_each_pair's_order": {"agree": 3, "disagree": 0}, "mean_difference": 0.72, "mean_absolute_difference_as_percent_of_the_mean_size": 27.9, "mean_absolute_difference_in_changes_between_members_as_percent_of_their_mean_size": 5.8}, "r²SCAN against HSE06": {"on_each_member's_sign": {"agree": 3, "disagree": 0}, "on_each_pair's_order": {"agree": 3, "disagree": 0}, "mean_difference": -0.883, "mean_absolute_difference_as_percent_of_the_mean_size": 34.3, "mean_absolute_difference_in_changes_between_members_as_percent_of_their_mean_size": 7.9}}}, {"quantity": "the mean of the two charges' relaxation energies, in eV", "methods_and_checks": ["DFT, in supercells of 120 to 224 sites, with the screened hybrid HSE06, r²SCAN with 1/ε∞ of exact exchange (DD-r²SCAN), the middle-range hybrid HISS and plain r²SCAN. Each has its own band edges and its own curves, along the line between the two charges' minima. A small v is a vacancy. These missed their lab check: 20 in HSE06, mostly in GaN, were too large by 0.17 eV on average (53% of their mean), as an offset and not a factor, though changes within a host were good to 28%."], "members": [{"member": "N_O", "note": "Its own record has further notes. r²SCAN's rests on an extended curve.", "HSE06": 1.55, "DD-r²SCAN": 1.69, "HISS": 1.7, "r²SCAN": 1.3}, {"member": "F_O", "note": "0 is never the stable charge. Its own record has further notes. HSE06's, DD-r²SCAN's, HISS's and r²SCAN's rest on an extended curve.", "DD-r²SCAN": 2.53, "HISS": 2.45}, {"member": "S_O", "note": "Its own record has further notes.", "HSE06": 0.97, "DD-r²SCAN": 1.07, "HISS": 1.07}]}, {"quantity": "the classical barrier to capturing an electron, in eV, where the level is in the gap and the curves give one under 2.5", "methods_and_checks": ["DFT, in supercells of 120 to 224 sites, with the screened hybrid HSE06, r²SCAN with 1/ε∞ of exact exchange (DD-r²SCAN), the middle-range hybrid HISS and plain r²SCAN. Each has its own band edges and its own curves, along the line between the two charges' minima. A small v is a vacancy. These missed their lab check: half of 16 in HSE06 were 0.12 to 2.3 eV where the measured activation energy is under 0.09, so a high one doesn't show that the real capture is slow."], "members": [{"member": "N_O", "note": "Its own record has further notes. HSE06's, DD-r²SCAN's, HISS's and r²SCAN's rest on an extended curve."}, {"member": "F_O", "note": "0 is never the stable charge. Its own record has further notes. HSE06's, DD-r²SCAN's, HISS's and r²SCAN's rest on an extended curve.", "DD-r²SCAN": 0.04}, {"member": "S_O", "note": "Its own record has further notes."}]}, {"quantity": "the classical barrier to capturing a hole, in eV, where the level is in the gap and the curves give one under 2.5", "methods_and_checks": ["DFT, in supercells of 120 to 224 sites, with the screened hybrid HSE06, r²SCAN with 1/ε∞ of exact exchange (DD-r²SCAN), the middle-range hybrid HISS and plain r²SCAN. Each has its own band edges and its own curves, along the line between the two charges' minima. A small v is a vacancy. These missed their lab check: half of 16 in HSE06 were 0.12 to 2.3 eV where the measured activation energy is under 0.09, so a high one doesn't show that the real capture is slow."], "members": [{"member": "N_O", "note": "Its own record has further notes. HSE06's, DD-r²SCAN's and r²SCAN's rest on an extended curve.", "HSE06": 0.0, "HISS": 0.07, "r²SCAN": 0.07}, {"member": "F_O", "note": "0 is never the stable charge. Its own record has further notes."}, {"member": "S_O", "note": "Its own record has further notes.", "r²SCAN": 0.0}]}]}